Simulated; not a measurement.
{"formula": "CaLaPd2Cu2", "space_group": "P-3m1", "property": "Bader charges", "method": {"name": "r²SCAN, with Bader's analysis of the density", "program": "our DFT code", "known_error": "In our tests on over 100 crystals, our DFT code's and VASP's mean charges of an element differed by 0.01 e in the median, and by about 0.3 e at most, in perchlorates, where our DFT code's match a calculation with all the electrons."}, "notes": ["A Bader charge is not an oxidation state: in a salt it's usually smaller, and in an alloy it also counts how the atoms share the space.", "Our own script averages the atoms' charges, and gives any maximum of the density on a bond between two like atoms of a non-metal or metalloid to those atoms.", "Electrons between the atoms, as in an electride, count as an atom's unless the density has a maximum there."], "values": {"mean_charges_e": {"Ca": 1.41, "La": 1.57, "Pd": -1.08, "Cu": -0.41}, "mean_basin_volumes_Å3": {"Ca": 14.0, "La": 21.8, "Pd": 25.8, "Cu": 18.9}}, "structure": {"cell": {"a": 4.326, "c": 7.721}, "sites": [["Ca", "1a", 0, 0, 0], ["La", "1b", 0, 0, 0.5], ["Pd", "2d", "1/3", "2/3", 0.2528], ["Cu", "2d", "1/3", "2/3", 0.7615]], "relaxed_in": "r²SCAN", "starting_structure": "a calculated one from the Alexandria database"}, "ground_state": {"method": "r²SCAN", "program": "our DFT code", "energy_above_hull_meV_per_atom": 51, "magnetic_order": "none"}, "run_times": {"this_property": ["Our DFT code, r²SCAN single point with Bader charges (6 atoms, 972 k-points): 21 s on 4 vCPUs (AMD EPYC)."]}}